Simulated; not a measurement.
{"formula": "Rb2PbBe2F8", "space_group": "R-3m", "property": "band gap", "method": {"name": "HSE06, without phonons or spin–orbit coupling, but for the values that name the coupling", "program": "dft", "known_error": "In our tests on ten halides of Tl or Pb, HSE06 without spin–orbit coupling missed the measured gap by 0.3 eV on average, either way."}, "notes": ["HSE06's band edges were sought on its k-mesh, at points where the ground state's bands lie at or near their edges, and where its own levels pointed to a narrower gap. So a place that symmetry doesn't fix is usually taken from those bands, and is only rough.", "The change that spin–orbit coupling makes to the gap is from HSE06 made self-consistent with it.", "In our tests on five halides of Tl or Pb, HSE06's gap with the coupling was 0.4 to 1.0 eV narrower than the measured one.", "Coordinates of k are in the reciprocal axes of the conventional cell."], "values": {"band_gap_eV": 7.17, "gap_type": "indirect", "valence_top_at": "near k = (0.35, 0.35, 0)", "conduction_bottom_at": "zone-boundary point k = (0.5, 0, 0.5)", "least_direct_gap_eV": 7.24, "least_direct_gap_at": "zone-boundary point k = (0.5, 0, 0.5)", "band_gap_with_spin_orbit_eV": 6.46, "least_direct_gap_with_spin_orbit_eV": 6.53}, "structure": {"cell": {"a": 5.496, "c": 21.408}, "sites": [["Rb", "6c", 0, 0, 0.202], ["Pb", "3a", 0, 0, 0], ["Be", "6c", 0, 0, 0.3983], ["F", "6c", 0, 0, 0.327], ["F", "18h", 0.1544, 0.8456, 0.5771]], "relaxed_in": "r²SCAN", "starting_structure": "a calculated one, made by putting other elements into a structure from the Materials Project or the Crystallography Open Database and relaxing it with the learned potential PET-OMat"}, "ground_state": {"method": "r²SCAN", "program": "dft", "energy_above_hull_meV_per_atom": 0, "band_gap_eV": 6.17, "band_gap_with_spin_orbit_eV": 5.45, "magnetic_order": "none"}, "run_times": {"this_property": ["HSE06 single point with band energies, 2 runs (13 atoms): 17 s (25 k-points, bands at 3 k-points) and 19 s (36 k-points, bands at 2 k-points) on 16 vCPUs (Intel Xeon).", "HSE06+SOC single point with band energies (13 atoms, 25 k-points, bands at 3 k-points): 81 s on 16 vCPUs (Intel Xeon).", "Together these used 31 vCPU-minutes."]}}